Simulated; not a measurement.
{"formula": "ZrOS", "space_group": "P4/nmm", "property": "lattice thermal conductivity", "of": {"temperature_K": 300}, "method": {"name": "the phonons' Boltzmann equation with three-phonon, four-phonon and isotope scattering, and wave-like tunnelling between branches, on forces from r²SCAN", "program": "The DFT code, phono3py 4.13 and FourPhonon 1.3, with our own scripts for the force constants", "known_error": "In our test of r²SCAN near 300 K on 44 crystals that are bonded in three dimensions, it lay typically 13% above single crystals' measured values and 50% above polycrystals', and one in ten was off by a factor of 2."}, "notes": ["The crystal is taken as perfectly ordered, and any mixing of its elements on one kind of site, as in a solid solution, would usually lower the conductivity, and greatly if their masses differ widely.", "The conductivity is a mean over directions, for the perfect lattice as it is at 0 K, whether or not that survives to this temperature.", "The force constants were fitted to the forces in 108 randomly displaced supercells, with Born charges found by perturbation theory with r²SCAN.", "The strongest bonds set the cubic forces' share, which says little of a loosely held atom.", "The carriers' medians are weighted by the heat that each mode carries, and that of the free path needn't be the product of the other two. These medians follow whichever modes still carry the heat, so more scattering can raise them.", "Branches are counted from the lowest at each wavevector.", "The phonons' mesh has 2,025 wavevectors, and a listed mode's share of the heat is that of all its equivalent wavevectors together. The modes nearest Γ also stand for the longer waves that the mesh misses, so their shares, and those of the lowest frequencies, depend on the mesh.", "Tunnelling between branches is in the conductivity, and is left out of the shares of the heat and of the medians.", "The grains' walls are taken to scatter every phonon. The values by axis within one grain have the bulk crystal's tunnelling.", "Wavevectors q are in the reciprocal axes of the conventional cell.", "The remaining notes are on the crystal's structure and ground state.", "A real form can lie above another if it is made at high pressure or temperature. DFT can also misrank two forms, as r²SCAN puts rutile above anatase, and hcp Co above bcc.", "The gap in r²SCAN is typically 20 to 30% too narrow, by our tests."], "caution": "The crystal's structure or ground state is in some doubt; see the notes after the results.", "values": {"conductivity_W_per_m_K": 16, "conductivity_by_axis_W_per_m_K": {"a": 19, "b": 19, "c": 10}, "isotopically_pure_conductivity_W_per_m_K": 17, "conductivity_in_100_nm_grains_W_per_m_K": 11, "conductivity_by_axis_within_one_100_nm_grain_W_per_m_K": {"a": 14, "b": 14, "c": 6.6}, "frequency_below_which_heat_is_carried_in_100_nm_grains_cm-1": {"50%": 163, "90%": 454}, "percent_of_heat_by_the_lowest_three_branches_in_100_nm_grains": 51, "lattice_thermal_diffusivity_mm2_per_s": 6.6, "isochoric_heat_capacity_MJ_per_m3_K": 2.45, "heat_carriers": {"median_free_path_nm": 19, "median_speed_km_per_s": 3.7, "median_lifetime_ps": 5.5, "percent_of_heat_capacity_that_carries_half_the_heat": 3.9}, "frequency_below_which_heat_is_carried_cm-1": {"50%": 124, "90%": 415}, "percent_of_heat_by_frequency_cm-1": {"0 to 50": 20, "50 to 100": 22, "100 to 150": 18, "150 to 200": 10, "200 to 250": 6, "250 to 300": 7, "300 to 350": 3, "350 to 400": 3, "400 to 450": 4, "450 to 500": 4, "over 500": 4}, "percent_of_heat_by_branch": {"1": 21, "2": 19, "3": 24, "4": 4, "5": 3, "6": 2, "7 to 18": 27}, "modes_that_carry_the_most_heat": [{"branch": 3, "at": "q = (1/15, 0, 0)", "equivalent_wavevectors": 4, "frequency_cm-1": 44, "speed_km_per_s": 7.1, "lifetime_ps": 96, "percent_of_heat": 5.7}, {"branch": 1, "at": "q = (1/15, 0, 1/9)", "equivalent_wavevectors": 8, "frequency_cm-1": 33, "speed_km_per_s": 3.9, "lifetime_ps": 69, "percent_of_heat": 2.0}, {"branch": 3, "at": "q = (1/15, 0, 1/9)", "equivalent_wavevectors": 8, "frequency_cm-1": 61, "speed_km_per_s": 7.0, "lifetime_ps": 20, "percent_of_heat": 1.9}, {"branch": 1, "at": "q = (1/15, 1/15, 0)", "equivalent_wavevectors": 4, "frequency_cm-1": 33, "speed_km_per_s": 3.7, "lifetime_ps": 130, "percent_of_heat": 1.8}, {"branch": 1, "at": "q = (1/15, 0, 0)", "equivalent_wavevectors": 4, "frequency_cm-1": 26, "speed_km_per_s": 4.1, "lifetime_ps": 82, "percent_of_heat": 1.6}, {"branch": 3, "at": "q = (0, 0, 1/9)", "equivalent_wavevectors": 2, "frequency_cm-1": 41, "speed_km_per_s": 7.0, "lifetime_ps": 59, "percent_of_heat": 1.6}, {"branch": 1, "at": "q = (1/15, 1/15, 1/9)", "equivalent_wavevectors": 8, "frequency_cm-1": 41, "speed_km_per_s": 3.9, "lifetime_ps": 52, "percent_of_heat": 1.4}, {"branch": 2, "at": "q = (1/15, 0, 1/9)", "equivalent_wavevectors": 8, "frequency_cm-1": 36, "speed_km_per_s": 4.2, "lifetime_ps": 36, "percent_of_heat": 1.3}], "heat_capacity_weighted_anharmonic_linewidth_percent_of_frequency": 0.94, "cubic_forces_at_classical_thermal_displacements_percent_of_harmonic": 11, "four_phonon_percent_of_heat_carrying_phonons_scattering": 3, "tunnelling_percent_of_conductivity": 1}, "structure": {"origin_choice": 2, "cell": {"a": 3.601, "c": 6.377}, "sites": [["Zr", "2c", 0.25, 0.25, 0.1958], ["O", "2a", 0.75, 0.25, 0], ["S", "2c", 0.25, 0.25, 0.6288]], "relaxed_in": "r²SCAN", "starting_structure": "a calculated one from the Materials Project"}, "ground_state": {"method": "r²SCAN", "program": "dft", "energy_above_hull_meV_per_atom": 29, "magnetic_order": "none"}, "notes_on_the_results": {"notes": ["The conductivity would be 4% higher without four-phonon scattering, and 2% lower in the relaxation-time approximation.", "Our own correction for the longest sound waves, which phono3py's mesh samples poorly, gives 9% of the conductivity.", "By the fitted force constants, the lowest optical mode at Γ is 166 cm⁻¹, moving the atoms mostly perpendicular to c, with 95% of its kinetic energy on Zr; and the lowest mode of the waves that double the cell, at Z, is 86 cm⁻¹, moving the atoms mostly perpendicular to c, with 83% of its kinetic energy on Zr and 14% on O.", "A separate calculation of its harmonic spectrum, by frozen waves, found no imaginary mode at its own wavevectors.", "The remaining notes are on the crystal's structure and ground state.", "The crystal lies 29 meV per atom above another structure of this formula, a measured one (COD 9009070) in space group P2_13."]}, "run_times": {"this_property": ["Drawing of randomly displaced supercells: 1 s on 4 vCPUs (AMD EPYC).", "r²SCAN single point, 100 runs: from 8 s (18 atoms, 24 k-points) to 25 s (30 atoms, 20 k-points) on 4 vCPUs (AMD EPYC), summing to 27 min.", "r²SCAN single point, 12 runs (30 atoms): from 8 s (24 k-points) to 22 s (56 k-points) on 16 vCPUs (AMD EPYC), summing to 2.6 min.", "r²SCAN DFPT permittivity and Born charges with their ground state (6 atoms, 294 k-points, further k-points of its own for the field's response): 19 s on 4 vCPUs (AMD EPYC).", "phono3py and FourPhonon, phonon Boltzmann transport with three-phonon scattering and randomly sampled four-phonon processes, after a fit of force constants to given forces (6 atoms, 2,025 three-phonon q-points): 3.2 min on 16 vCPUs (Intel Xeon).", "Together these used 3.4 vCPU-hours."]}}